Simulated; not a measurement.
{"formula": "Tl2PaBr4Cl2", "space_group": "C2/m", "property": "Bader charges", "method": {"name": "r²SCAN+rVV10, with Bader's analysis of the density", "program": "our DFT code", "known_error": "In our tests on over 100 crystals, our DFT code's and VASP's mean charges of an element differed by 0.01 e in the median, and by about 0.3 e at most, in perchlorates, where our DFT code's match a calculation with all the electrons."}, "notes": ["A Bader charge is not an oxidation state: in a salt it's usually smaller, and in an alloy it also counts how the atoms share the space.", "Our own script averages the atoms' charges, and gives any maximum of the density on a bond between two like atoms of a non-metal or metalloid to those atoms.", "The values leave out spin–orbit coupling.", "The remaining notes are on the crystal's structure and ground state.", "Few compounds of Pa have been made, so a missing competing phase is likelier than usual.", "A partly filled 5f shell has several states in r²SCAN, and a calculation can end in one that is up to 0.1 eV per atom above the lowest, with another gap and another ranking of the magnetic orders.", "r²SCAN puts the filled 5f levels of protactinium too high and the empty ones too low, so the real gap may be much wider than r²SCAN's, as it was by 1.5 to 2 eV in our tests of three dioxides.", "With spin–orbit coupling a gap in r²SCAN+rVV10 is usually too narrow, so it needn't be nearer the real one than the gap without.", "r²SCAN+rVV10 can choose the wrong magnetic order, or give one to a crystal that really has none."], "caution": "The crystal's structure or ground state is in some doubt; see the notes after the results.", "structure": {"cell": {"a": 12.714, "b": 7.567, "c": 7.736, "beta": 127.74}, "sites": [["Tl", "4i", 0.2427, 0, 0.7416], ["Pa", "2a", 0, 0, 0], ["Br", "8j", 0.0453, 0.2572, 0.7913], ["Cl", "4i", 0.2527, 0, 0.3332]], "relaxed_in": "r²SCAN+rVV10", "starting_structure": "a calculated one from the Alexandria database"}, "values": {"mean_charges_e": {"Tl": 0.75, "Pa": 2.35, "Br": -0.63, "Cl": -0.67}, "mean_basin_volumes_Å3": {"Tl": 33.0, "Pa": 19.9, "Br": 36.3, "Cl": 31.6}}, "ground_state": {"method": "r²SCAN+rVV10", "program": "our DFT code", "energy_above_hull_meV_per_atom": 8, "magnetic_order": "ferromagnetic", "kind_of_order_is_decided_in_this_method": false}, "notes_on_the_results": {"notes": ["The remaining notes are on the crystal's structure and ground state.", "The crystal's relaxation moved far from the starting structure.", "The ground state's moments on protactinium are the spins alone, without the orbital moments that spin–orbit coupling brings. The real moments on protactinium, and their order, may be quite different, or they may vanish.", "The magnetic order is undecided, since the lowest states are too close to rank with confidence. The spins lie 7.4 Å or more apart and hardly couple, so they would be paramagnetic at all but the lowest temperatures.", "The gap depends on the order: in r²SCAN+rVV10 and on the same k-points, another state, with opposed spins and no net moment, has a gap that is 0.08 eV wider."]}, "run_times": {"this_property": ["Our DFT code, r²SCAN+rVV10 single point with Bader charges (9 atoms, 128 k-points, spin-polarised): 14 s on 16 vCPUs (AMD EPYC)."]}}